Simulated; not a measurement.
{"formula": "Al6Ge5", "space_group": "R-3c", "property": "phonon spectrum", "method": {"name": "harmonic phonons by finite displacements in r²SCAN", "program": "The DFT code for the forces and phonopy 4.13 for the interpolation, with our own scripts for the force constants and sums", "known_error": "In our tests of r²SCAN on insulators without moments, the highest optical frequency at Γ, without any longitudinal shift, was typically 1.3% from the measured one (91 crystals) and the entropy at 298 K 1.2% (62), with nine in ten within about 6 and 4%, but one soft polar mode was 30% too low."}, "notes": ["The force constants are from frozen waves at 4 distinct wavevectors, on a superlattice that is at least 15 Å across.", "The LO–TO splitting is from Born charges and ε∞ found by perturbation theory with r²SCAN.", "The optical frequencies at Γ are without the shift of the longitudinal modes.", "The sums over the modes are given whether or not the crystal survives to each temperature, and leave out anharmonicity and thermal expansion.", "An instability between the calculated wavevectors could be missed, as could a weak one to a uniform strain.", "The Debye temperature is that of a Debye spectrum with the same mean frequency, and can lie far from the usual one, which rests on the sound waves.", "The dispersion's lines are in the reciprocal axes of the conventional cell, and run from Γ up to the wave that doubles the primitive cell. A point with * is interpolated, which is least sure for the lowest branches, and can make a real mode imaginary. At ζ = 0 the longitudinal modes have their shift for that direction.", "Wavevectors q are in the reciprocal axes of the conventional cell."], "values": {"has_imaginary_modes": false, "highest_frequency_cm-1": 357, "optical_frequencies_at_gamma_cm-1": [56, 77, 80, 80, 84, 84, 84, 89, 92, 92, 96, 96, 106, 113, 113, 116, 132, 132, 139, 149, 149, 150, 150, 177, 177, 190, 195, 195, 198, 213, 215, 215, 220, 220, 224, 225, 226, 234, 234, 249, 254, 256, 256, 278, 278, 302, 303, 308, 308, 311, 321, 328, 328, 335, 335, 338, 338, 340, 342, 343, 343, 345, 345], "highest_longitudinal_frequency_at_gamma_cm-1": 348, "frequencies_at_zone_boundary_cm-1": {"q = (0, 1/2, 1)": [57, 66, 74, 77, 78, 79, 79, 80, 84, 86, 91, 94, 98, 103, 105, 106, 110, 120, 126, 131, 133, 134, 135, 144, 154, 158, 161, 173, 181, 183, 185, 185, 202, 205, 210, 212, 222, 223, 234, 240, 244, 247, 254, 259, 264, 266, 268, 274, 305, 308, 310, 311, 317, 317, 319, 319, 334, 334, 336, 338, 341, 343, 343, 350, 353, 356], "q = (1/2, 0, 1/2)": [57, 57, 66, 66, 80, 80, 84, 84, 89, 89, 96, 96, 100, 100, 103, 103, 114, 114, 124, 124, 126, 126, 143, 143, 154, 154, 173, 173, 184, 184, 185, 185, 203, 203, 209, 209, 229, 229, 239, 239, 242, 242, 256, 256, 262, 262, 274, 274, 302, 302, 312, 312, 319, 319, 325, 325, 328, 328, 338, 338, 342, 342, 346, 346, 347, 347], "q = (0, 0, 3/2)": [69, 69, 72, 72, 72, 72, 81, 81, 81, 81, 84, 84, 105, 105, 105, 105, 126, 126, 126, 126, 142, 142, 144, 144, 151, 151, 151, 151, 201, 201, 201, 201, 203, 203, 207, 207, 220, 220, 230, 230, 230, 230, 263, 263, 272, 272, 272, 272, 303, 303, 317, 317, 317, 317, 318, 318, 330, 330, 335, 335, 335, 335, 353, 353, 353, 353]}, "dispersion_cm-1": {"(ζ, 0, 0)": {"ζ = 0": [0, 0, 0, 56, 77, 80, 81, 84, 84, 84, 89, 92, 93, 96, 96, 106, 113, 113, 116, 132, 132, 139, 149, 149, 150, 152, 177, 177, 190, 195, 195, 198, 213, 215, 215, 220, 221, 224, 225, 226, 234, 235, 249, 254, 256, 264, 278, 281, 302, 303, 308, 308, 311, 321, 328, 328, 335, 337, 338, 338, 340, 342, 343, 345, 345, 348], "ζ = 3/4*": [60, 62, 66, 75, 75, 77, 80, 81, 82, 86, 92, 93, 100, 101, 102, 107, 114, 118, 128, 132, 132, 133, 140, 140, 156, 157, 164, 173, 181, 186, 188, 193, 198, 203, 209, 210, 226, 228, 231, 235, 242, 247, 253, 264, 265, 266, 270, 271, 299, 308, 310, 316, 317, 318, 319, 324, 328, 334, 337, 338, 339, 340, 348, 349, 351, 356], "ζ = 3/2": [57, 66, 74, 77, 78, 79, 79, 80, 84, 86, 91, 94, 98, 103, 105, 106, 110, 120, 126, 131, 133, 134, 135, 144, 154, 158, 161, 173, 181, 183, 185, 185, 202, 205, 210, 212, 222, 223, 234, 240, 244, 247, 254, 259, 264, 266, 268, 274, 305, 308, 310, 311, 317, 317, 319, 319, 334, 334, 336, 338, 341, 343, 343, 350, 353, 356]}, "(ζ, ζ, 0)": {"ζ = 0": [0, 0, 0, 56, 77, 80, 81, 84, 84, 84, 89, 92, 93, 96, 96, 106, 113, 113, 116, 132, 132, 139, 149, 149, 150, 152, 177, 177, 190, 195, 195, 198, 213, 215, 215, 220, 221, 224, 225, 226, 234, 235, 249, 254, 256, 264, 278, 281, 302, 303, 308, 308, 311, 321, 328, 328, 335, 337, 338, 338, 340, 342, 343, 345, 345, 348], "ζ = 1/3*": [51, 59, 65, 74, 78, 80, 81, 83, 85, 87, 91, 94, 100, 101, 103, 106, 109, 112, 118, 126, 133, 139, 143, 147, 150, 161, 162, 170, 183, 187, 187, 192, 203, 208, 210, 211, 222, 224, 232, 238, 240, 248, 256, 259, 263, 263, 268, 275, 306, 307, 308, 313, 315, 318, 320, 322, 332, 335, 337, 338, 341, 343, 343, 348, 348, 356], "ζ = 1/2": [57, 66, 74, 77, 78, 79, 79, 80, 84, 86, 91, 94, 98, 103, 105, 106, 110, 120, 126, 131, 133, 134, 135, 144, 154, 158, 161, 173, 181, 183, 185, 185, 202, 205, 210, 212, 222, 223, 234, 240, 244, 247, 254, 259, 264, 266, 268, 274, 305, 308, 310, 311, 317, 317, 319, 319, 334, 334, 336, 338, 341, 343, 343, 350, 353, 356]}, "(0, 0, ζ)": {"ζ = 0": [0, 0, 0, 64, 77, 80, 80, 84, 84, 85, 89, 92, 92, 96, 96, 106, 113, 113, 116, 132, 132, 139, 149, 149, 150, 150, 177, 177, 190, 195, 195, 198, 213, 215, 215, 220, 220, 224, 226, 234, 234, 236, 249, 256, 256, 264, 278, 278, 302, 303, 308, 308, 318, 321, 328, 328, 335, 335, 338, 338, 340, 342, 343, 343, 345, 345], "ζ = 3/4*": [56, 56, 68, 74, 75, 75, 84, 84, 90, 90, 90, 90, 101, 101, 108, 108, 115, 116, 116, 121, 132, 139, 139, 148, 152, 152, 179, 179, 182, 182, 184, 190, 192, 192, 208, 209, 232, 232, 236, 236, 248, 248, 249, 261, 261, 267, 270, 270, 296, 301, 314, 314, 318, 321, 324, 324, 326, 334, 334, 338, 339, 339, 348, 348, 351, 351], "ζ = 3/2": [69, 69, 72, 72, 72, 72, 81, 81, 81, 81, 84, 84, 105, 105, 105, 105, 126, 126, 126, 126, 142, 142, 144, 144, 151, 151, 151, 151, 201, 201, 201, 201, 203, 203, 207, 207, 220, 220, 230, 230, 230, 230, 263, 263, 272, 272, 272, 272, 303, 303, 317, 317, 317, 317, 318, 318, 330, 330, 335, 335, 335, 335, 353, 353, 353, 353]}}, "density_of_states": {"bin_width_cm-1": 20, "percent_of_modes": [0, 0, 2, 7, 11, 7, 6, 6, 3, 7, 5, 7, 4, 7, 0, 9, 9, 8]}, "mean_frequency_cm-1": 205, "mean_frequency_by_element_cm-1": {"Al": 242, "Ge": 159}, "debye_temperature_of_the_mean_frequency_K": 392, "widest_gap_cm-1": 15, "branch_groups": [{"branches": 48, "range_cm-1": [0, 281], "kinetic_energy_percent": {"Ge": 56, "Al": 44}}, {"branches": 18, "range_cm-1": [296, 357], "kinetic_energy_percent": {"Al": 83, "Ge": 17}}], "zero_point_energy_meV_per_atom": 38.1, "vibrational_free_energy_meV_per_atom": {"50 K": 38, "100 K": 35, "200 K": 19, "298 K": -8, "600 K": -129, "1000 K": -350}, "vibrational_entropy_J_per_K_mol_atoms": {"50 K": 2.8, "100 K": 9.2, "200 K": 21.1, "298 K": 29.8, "600 K": 46.4, "1000 K": 58.9}, "isochoric_heat_capacity_J_per_K_mol_atoms": {"50 K": 5.8, "100 K": 13.3, "200 K": 20.4, "298 K": 22.7, "600 K": 24.3, "1000 K": 24.7}, "isochoric_specific_heat_at_298_K_J_per_g_K": 0.475, "mean_on_site_force_constant_N_per_m": {"Al": 106, "Ge": 138}, "rms_displacement_along_one_axis_at_298_K_Å": {"Al": 0.104, "Ge": 0.093}, "rms_displacement_along_one_axis_at_0_K_Å": {"Al": 0.057, "Ge": 0.044}, "rms_displacement_by_axis_at_298_K_Å": {"Al": {"c": 0.106, "perpendicular to c": 0.104}, "Ge": {"c": 0.09, "perpendicular to c": 0.095}}}, "structure": {"cell": {"a": 11.456, "c": 11.665}, "sites": [["Al", "36f", 0.0763, 0.2388, 0.4091], ["Ge", "12c", 0, 0, 0.1435], ["Ge", "18e", 0.3498, 0, 0.25]], "relaxed_in": "r²SCAN", "starting_structure": "a calculated one from the Materials Project"}, "ground_state": {"method": "r²SCAN", "program": "dft", "energy_above_hull_meV_per_atom": 47, "magnetic_order": "none"}, "notes_on_the_results": {"notes": ["The zone's boundary is listed only where a wave doubles the cell. The softest mode there has 61% of its kinetic energy on Ge and 39% on Al. Al moves furthest.", "The remaining notes are on the crystal's structure and ground state.", "At its size, the gap in r²SCAN is typically 20 to 40% too narrow, by our tests, and can be under half the real one."]}, "run_times": {"this_property": ["r²SCAN single point, 53 runs: from 9 s (22 atoms, 128 k-points) to 2.1 min (44 atoms, 4×4×4 k-mesh) on 16 vCPUs (AMD EPYC), summing to 72 min.", "r²SCAN DFPT permittivity and Born charges with their ground state (22 atoms, 54 k-points, 250-point k-mesh for the density and further k-points of its own for the field's response): 2.0 min on 16 vCPUs (AMD EPYC).", "phonopy, phonon spectrum and thermal properties from given force constants (22 atoms): 5 s on 4 vCPUs (Intel Xeon).", "phonopy, phonon density of states from given force constants (22 atoms): 2 s on 4 vCPUs (Intel Xeon).", "phonopy, phonon dispersion from given force constants (22 atoms): 2 s on 4 vCPUs (Intel Xeon).", "Together these used 20 vCPU-hours."]}}